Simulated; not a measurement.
{"formula": "CaAuAl3", "space_group": "I4mm", "property": "orbital make-up of the electronic states", "method": {"name": "r²SCAN, with Löwdin's projections of the states", "program": "our DFT code", "known_error": "In our tests on 61 crystals, our DFT code and VASP agreed within 0.05 eV on a centre and 1 point on a share nine times in ten, but another choice of orbitals often changes a share by 10 to 60% of itself, and typically moves a centre by 0.1 eV, or by 0.3 for an early metal's d and 0.7 for a metal's p."}, "notes": ["Our DFT code projects the states on free atoms' orbitals, made orthogonal by Löwdin's method, and our own script averages over energy, so counts and shares are approximate.", "A shell's centre is the mean energy of the middle 80% of its filled states, over all its element's atoms, and its marks are the means around their 10% and 90% points. Its count includes its share of the bonds, so a formally empty shell has one too.", "Energies are from the Fermi level, and states are counted down to −12 eV, or −17 for Al 3p. A shell may have gaps between its marks, so its centre is a mean and needn't be a level. Weight in a distant band can pull a mark far out, and the centre too.", "Densities of states are of both spins, and are converged to about 5%, except beside narrow peaks and in dips. Those at the Fermi level are averaged over about 0.1 eV, so beside a steep edge they take in its tail.", "The rest of the states lies in shells that aren't named, such as most elements' outer s, or in no orbital, as between the atoms. Most metals' empty p shells aren't projected on, so their neighbours' counts and shares take in part of that weight.", "The empty d shell of Ca is projected on for the shares, and not for the counts.", "The d shell of Ca is wide enough to take in part of the neighbours' states, so its weight at the Fermi level can be too high.", "These states are calculated without spin–orbit coupling, which would split Au 5d."], "structure": {"cell": {"a": 4.182, "c": 11.517}, "sites": [["Ca", "2a", 0, 0, 0], ["Au", "2a", 0, 0, 0.3903], ["Al", "2a", 0, 0, 0.6095], ["Al", "4b", 0, 0.5, 0.2547]], "relaxed_in": "r²SCAN", "starting_structure": "a calculated one from the Materials Project"}, "values": {"filled_shells": {"Au 5d": {"electrons_per_atom": 9.6, "centre_eV": -5.57, "lower_mark_eV": -6.4, "upper_mark_eV": -4.4}, "Al 3p": {"electrons_per_atom": 2.5, "centre_eV": -3.12, "lower_mark_eV": -7.2, "upper_mark_eV": -0.5}}, "states_at_the_fermi_level_per_eV_per_atom": 0.35, "mean_states_per_eV_per_atom_in_ranges_from_the_fermi_level": {"−1.5 to 0 eV": 0.44, "−0.3 to 0 eV": 0.37, "0 to 0.3 eV": 0.31, "0 to 1.5 eV": 0.25}, "shares_at_the_fermi_level_percent": {"Al 3p": 63, "Ca 3d": 17, "Au 5d": 4, "the rest": 16}, "states_at_the_fermi_level_per_eV_per_atom_of_its_element": {"Ca 3d": 0.29, "Au 5d": 0.075, "Al 3p": 0.37}}, "ground_state": {"method": "r²SCAN", "program": "our DFT code", "energy_above_hull_meV_per_atom": 0, "magnetic_order": "none"}, "notes_on_the_results": {"notes": ["Within 1.5 eV of the Fermi level the density of states, per eV and atom and averaged over about 0.1 eV, is highest (0.52) at −1.10 eV. Within 1.5 eV of the Fermi level it is lowest (0.17) at +0.95 eV."]}, "run_times": {"this_property": ["Our DFT code, r²SCAN single point with density of states, 2 runs (5 atoms, 9×9×9 k-mesh, 17×17×17 k-mesh for the density of states): 48 to 67 s each on 4 vCPUs (AMD EPYC).", "Of these, the runs added for the analysis of the shells (methods run: r²SCAN) used 4.5 vCPU-minutes.", "Of these, the runs added for the analysis of the Fermi level (methods run: r²SCAN) used 3.2 vCPU-minutes.", "A calculation may also rest on runs that weren't added for it."]}}